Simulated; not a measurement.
{"step": "Ir(CH2CHCH2)(CO)3* + H* → Ir(CO)3* + CH3CHCH2*", "face": "IrAl(110)", "about": "Part of a network of reactions for the thermal atomic layer deposition of IrAl on itself. The slab was cut from the crystal at rev-vdW-DF2's lattice (a = 3.006 Å), and is 6.5 Å thick, with its lowest 50% of atoms held and Al and Ir outermost. In rev-vdW-DF2 it had the lowest surface energy, by only 1 to 3%, of 8 endings of 5 low-index faces that aren't polar, each in its smallest cell, at chemical potentials midway between those of the film's equilibria with its two neighbouring solids. In rev-vdW-DF2's tests of this slab with Cl, CO and an adatom, a finer k-mesh than the energies' moved an energy of adsorption by up to 0.04 eV (2.2%), a wider cell (where the site was the same) by 0.02 eV (1.0%), and more held layers by 0.08 eV (4.1%), where the percentages are of those energies' mean size.", "method": "Plane-wave PAW DFT in our DFT code. rev-vdW-DF2 made the structures and vibrations, from starts that learned potentials proposed, and r²SCAN+rVV10, optB88-vdW and RPBE are single points on those structures. optB88-vdW is close kin to rev-vdW-DF2, so their agreement shows little, and RPBE has no dispersion, so it binds large fragments too weakly. A star marks what is adsorbed. Each fragment is alone in its cell on a clean face, where a film that grows is crowded and rough. Energies are electronic, with no zero-point energy unless they say so. The slab is Al56Ir56, with its lowest 56 atoms held, in a cell of 1.79 nm² by 25 Å, with a dipole correction. Its k-mesh is 2×2 shifted for structures and 2×2 shifted for energies, which are extrapolated from a Gaussian smearing of 0.2 eV. Each energy had a search for lower electronic states. rev-vdW-DF2's also tested for a magnet, and the other methods have spin only where it found one. Wavenumbers are with the slab held still, so by the reduced mass the stretch of a bond to one of its atoms is too low, by up to about half where that atom is much the lighter. Reactants and products are each at their lowest found, and apart, from runs that aren't among those timed here. For a metal complex that any cycle doses, a whole silane, H2, O2, O3 and N2O, that is only among the forms in which it lands from the gas. Atoms count as bonded within 1.22 times the sum of their covalent radii plus 0.1 Å, and hollows of different stacking aren't told apart.", "search": "The learned potential PET-MAD began 64 scans, and refined the lowest. Another learned potential climbed from 32 copies of the lowest tops. DFT tried 1 of the lowest paths, and a lower one may exist. Moves between sites and conformers are taken to be faster than the step. One calculator jumped between all these structures, which is the likely cause of any warning on its trajectory's energy.", "known_errors": ["Against 15 barriers of small molecules on Ru, Rh, Ir and NiAl, derived from measurements (three are those of functionals that match molecular beams, one of them RPBE), the mean absolute error was 0.41 eV (46% of the mean size) in rev-vdW-DF2, 0.50 (55%) in r²SCAN+rVV10, 0.35 (39%) in optB88-vdW and 0.16 (18%) in RPBE. On average rev-vdW-DF2 put the 7 from the gas 0.56 eV (77%) too low, the 5 splittings on the surface 0.29 eV (31%) too low and the 3 recombinations 0.28 eV (22%) too high. In rev-vdW-DF2, 29 differences between them of over 0.2 eV (0.87 on average) were 58% off, and 86% had the right sign. So rev-vdW-DF2 missed our pass mark (0.2 eV and 25%, with differences under 50% off and 85% right in sign). RPBE met it. Trends between faces are barely tested. No measured case had a halogen, a precursor or a large ligand, or was on Mo or a silicide.", "In all 26 whole reactions that were checked against tabulated enthalpies (of metal halides, carbonyls and RuO₄), all four methods put the way from the gaseous precursor to the film too far uphill, by a mean 1.6 to 1.9 eV a molecule (47% to 57% of the mean size). Their spread doesn't show this error, and how it's shared among the steps is unknown.", "A random 162 steps were searched again on PET-MAD alone, about three times as hard and from another seed. In rev-vdW-DF2 its top was over 0.1 eV lower (about 14% of a typical barrier) in 24, and that much higher in 11. Only 10 of the lower ones were converged saddles that lead to the products, and those were at most 0.5 eV lower.", "As a test of the program alone, VASP made r²SCAN+rVV10 single points on the same structures for 1099 steps of smaller fragments without spin. Its barriers differed from our DFT code's by a mean 0.004 eV (0.6% of their mean size), and by at most 0.03."], "outcome": "On the lowest proposed path DFT couldn't converge this step's saddle, so the barrier is only an estimate, which may be too high or too low. The top is no stationary point: DFT relaxed it with its reacting coordinates held where PET-MAD's path was highest, and with springs on any other bond within the adsorbate that was about to part. ", "reaction_energy_eV": {"rev-vdW-DF2": -0.2, "r²SCAN+rVV10": -0.17, "optB88-vdW": -0.24, "RPBE": -0.54, "range": "0.37 eV, 129% of their mean size (0.07 eV without RPBE)", "signs": "agree"}, "in_rev-vdW-DF2": {"apart": {"Ir(CH2CHCH2)(CO)3*": "Ir to 2 Al and 2 Ir; C to 1 Ir (×3)", "H*": "H to 1 Ir", "Ir(CO)3*": "Ir to 2 Al and 2 Ir; C to 1 Ir (×2)", "CH3CHCH2*": "C to 1 Ir (×2)"}, "at_the_top": {"bonds_to_the_slab_Å": {"Ir1–Al(s)": [2.41, 2.67], "Ir1–Ir(s)": [2.81, 2.85], "C2–Ir(s)": [2.27], "C12–Ir(s)": [2.02], "C14–Ir(s)": [2.06], "H16–Ir(s)": [1.81]}, "own_bonds_Å": {"C2–C5": 1.44, "C5–C7": 1.4, "Ir1–C10": 1.89, "C10–O11": 1.15, "Ir1–C12": 2.11, "C12–O13": 1.18, "Ir1–C14": 2.06, "C14–O15": 1.19}, "bader_charge_e": -1.19, "bader_charges_e": {"Ir1": -0.36, "C2": -0.1, "C5": -0.09, "C7": -0.09, "C10": 0.98, "O11": -1.09, "C12": 0.79, "O13": -1.1, "C14": 0.78, "O15": -1.1}, "work_function_eV": {"clean": 5.18, "with_it": 5.26}, "d_band_centre_of_the_bonded_atoms_when_clean_eV": -1.7, "largest_move_of_a_slab_atom_Å": 0.26}}, "notes": ["Whatever has over nine atoms other than H is in a wider cell than the rest. Each energy is taken against its own cell's clean slab."], "run_times": ["a search for a fragment's poses with the learned potential PET-MAD (127 atoms): 1,617 s on 16 vCPUs (Intel Xeon).", "a search for a step's saddles with the learned potential PET-MAD (128 atoms): 3,758 s on 16 vCPUs (AMD EPYC).", "rev-vdW-DF2 search for a saddle and its ends in our DFT code, with the learned potential PET-MAD choosing the steps (128 atoms): 9,202 s on 16 vCPUs (Intel Xeon).", "rev-vdW-DF2 relaxation of a slab in our DFT code (112 atoms): 81 s on 16 vCPUs (AMD EPYC).", "rev-vdW-DF2 single point on a slab in our DFT code, with a search for lower electronic states, 3 runs (112 to 128 atoms): 57 to 604 s each on 16 vCPUs (AMD EPYC).", "r²SCAN+rVV10 single point on a slab in our DFT code, with a search for lower electronic states, 2 runs (112 to 128 atoms): 177 to 245 s each on 16 vCPUs (AMD EPYC).", "optB88-vdW single point on a slab in our DFT code, with a search for lower electronic states, 2 runs (112 to 128 atoms): 75 to 181 s each on 16 vCPUs (AMD EPYC, Intel Xeon).", "RPBE single point on a slab in our DFT code, with a search for lower electronic states, 2 runs (112 to 128 atoms): 50 to 62 s each on 16 vCPUs (AMD EPYC, Intel Xeon).", "searches for saddles and their ends with a learned potential, and not DFT (128 atoms): 33 s on one shared H100.", "rev-vdW-DF2 force constants of an adsorbate by finite differences in our DFT code, 3 runs (128 atoms): 820 to 1,194 s each on 16 vCPUs (AMD EPYC, Intel Xeon)."]}